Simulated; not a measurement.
{"material": "amorphous Hf₀.₆P₀.₄O₁.₆N₀.₄ on 4H-SiC", "family": "amorphous insulators on GaN and silicon carbide", "design": {"channel": "4H-SiC", "host": "Hf", "guest": "P", "share": 0.4, "nitrogen": 0.2}, "what": "one periodic stack of amorphous Hf₀.₆P₀.₄O₁.₆N₀.₄ and 4H-SiC(0001), with two interfaces", "formula": "Hf21C120H24N16O65P14Si120", "method": "Quenched from the melt with the learned potential PET-MAD, and partly relaxed in r²SCAN with the channel's inner planes held. The barriers use this stack's line-up, HSE06 edges for the channel, and dielectric-dependent PBE0 edges for the vibrating glass. The channel is two mirrored halves, whose backs are capped with hydrogen and face each other across a gap.", "check_against_measurements": {"summary": "Barriers for holes were compared with 18 photoemission values from three groups, mostly of simple oxides on GaN. A change of insulator within one group's values was 0.63 eV off, against 1.03 eV for predicting no change, but among the metal oxides alone it was hardly better than predicting no change. Barriers for electrons failed the same check (1.6 eV off, no better than no change), and oxynitrides, the interface's own dipole and the other properties are unchecked.", "properties": {"barrier for holes": {"bar": "missed, with an error in a change of 0.63 eV, where 0.5 was allowed and predicting no change gives 1.03", "least_change_taken_as_resolved": "0.65 eV"}}, "failed": {"barrier for electrons": "an error in a change of 1.63 eV, against a bar of 0.50 and 1.60 for predicting no change"}}, "known_limit": "Against 12 measured cases on GaN and SiC, ten of this method's conduction edges were within about 0.8 eV, as often high as low. MgO's was about 3 eV too low, and that of an oxide of Al and Ti 1.5 eV too high. So a change in the barrier for electrons between insulators was no better than predicting none.", "caveats": ["By our own rule, a cell is partly crystallised if its cations' strongest Bragg peak is over half a perfect crystal's. Glassy ones have 0.15 to 0.4 of it, and some lie between.", "The hybrid's gaps of these glasses can miss those of real films by about 2 eV either way. Silica's is 9.9 eV against a measured 8.9 (Afanas'ev and Stesmans, 2000), and MgO's barriers on GaN are 2.3 eV for holes and 0.1 for electrons, against a measured 1.2 and 2.8 (Supardan and colleagues, 2019)."], "against_photoemission": "This very pair wasn't compared. In the check's HfO₂ on 4H-SiC, the insulator's conduction edge over the channel's valence edge is 0.23 eV above one group's measured value, and the barrier for holes is 0.57 eV above one group's measured value. Nitrogen moves the valence edge, and this design may miss by another amount.", "quench_ps": 13.8, "partly_crystallised": false, "strongest_bragg_peak_of_the_cations": 0.294, "barriers_ev": {"electrons": 1.611, "holes": 1.468}, "r2scan_gap_at_one_k_point_ev": 2.474, "largest_force_left_ev_angstrom": 0.039, "structure_from_learned_potential": {"lattice_angstrom": [[9.228, 5.328, 0.0], [-9.228, 5.328, 0.0], [0.0, 0.0, 46.036]], "sites_fractional": [["Si", 0.0047, 0.5126, 0.5965], ["Si", 0.1687, 0.836, 0.5939], ["Si", 0.9972, 0.9987, 0.5953], ["Si", 0.1704, 0.3402, 0.595], ["Si", 0.341, 0.6672, 0.5961], ["Si", 0.3318, 0.1708, 0.5939], ["Si", 0.5006, 0.501, 0.5933], ["Si", 0.6694, 0.838, 0.5945], ["Si", 0.5042, 0.0015, 0.5969], ["Si", 0.6662, 0.3335, 0.5965], ["Si", 0.8276, 0.6651, 0.5946], ["Si", 0.8405, 0.1732, 0.596], ["C", 0.1728, 0.6708, 0.5823], ["C", 0.3361, 0.0036, 0.5827], ["C", 0.1638, 0.1682, 0.5818], ["C", 0.3353, 0.5017, 0.5806], ["C", 0.5015, 0.8359, 0.582], ["C", 0.5014, 0.3336, 0.5812], ["C", 0.6663, 0.6693, 0.5805], ["C", 0.8355, 0.0046, 0.5812], ["C", 0.6694, 0.1687, 0.583], ["C", 0.8338, 0.5011, 0.5826], ["C", 0.9991, 0.8322, 0.5818], ["C", 0.004, 0.3435, 0.5825], ["Si", 0.1676, 0.6667, 0.5407], ["Si", 0.3341, 0.0006, 0.5408], ["Si", 0.1657, 0.1669, 0.5406], ["Si", 0.3335, 0.5004, 0.5402], ["Si", 0.5001, 0.8337, 0.5408], ["Si", 0.5003, 0.3331, 0.5403], ["Si", 0.6666, 0.6673, 0.5401], ["Si", 0.8337, 0.001, 0.5405], ["Si", 0.6671, 0.1668, 0.5413], ["Si", 0.8335, 0.4997, 0.5409], ["Si", 0.9994, 0.833, 0.5405], ["Si", 0.0006, 0.3357, 0.541], ["C", 0.1667, 0.5, 0.527], ["C", 0.3333, 0.8333, 0.527], ["C", 0.1667, 1.0, 0.527], ["C", 0.3333, 0.3333, 0.527], ["C", 0.5, 0.6667, 0.527], ["C", 0.5, 0.1667, 0.527], ["C", 0.6667, 0.5, 0.527], ["C", 0.8333, 0.8333, 0.527], ["C", 0.6667, 1.0, 0.527], ["C", 0.8333, 0.3333, 0.527], ["C", 0.0, 0.6667, 0.527], ["C", 0.0, 0.1667, 0.527], ["Si", 0.1667, 0.5, 0.4859], ["Si", 0.3333, 0.8333, 0.4859], ["Si", 0.1667, 1.0, 0.4859], ["Si", 0.3333, 0.3333, 0.4859], ["Si", 0.5, 0.6667, 0.4859], ["Si", 0.5, 0.1667, 0.4859], ["Si", 0.6667, 0.5, 0.4859], ["Si", 0.8333, 0.8333, 0.4859], ["Si", 0.6667, 1.0, 0.4859], ["Si", 0.8333, 0.3333, 0.4859], ["Si", 0.0, 0.6667, 0.4859], ["Si", 0.0, 0.1667, 0.4859], ["C", 0.1667, 0.6667, 0.4722], ["C", 0.3333, 0.0, 0.4722], ["C", 0.1667, 0.1667, 0.4722], ["C", 0.3333, 0.5, 0.4722], ["C", 0.5, 0.8333, 0.4722], ["C", 0.5, 0.3333, 0.4722], ["C", 0.6667, 0.6667, 0.4722], ["C", 0.8333, 0.0, 0.4722], ["C", 0.6667, 0.1667, 0.4722], ["C", 0.8333, 0.5, 0.4722], ["C", 0.0, 0.8333, 0.4722], ["C", 0.0, 0.3333, 0.4722], ["Si", 0.1667, 0.6667, 0.4312], ["Si", 0.3333, 0.0, 0.4312], ["Si", 0.1667, 0.1667, 0.4312], ["Si", 0.3333, 0.5, 0.4312], ["Si", 0.5, 0.8333, 0.4312], ["Si", 0.5, 0.3333, 0.4312], ["Si", 0.6667, 0.6667, 0.4312], ["Si", 0.8333, 0.0, 0.4312], ["Si", 0.6667, 0.1667, 0.4312], ["Si", 0.8333, 0.5, 0.4312], ["Si", 0.0, 0.8333, 0.4312], ["Si", 0.0, 0.3333, 0.4312], ["C", 1.0, 0.5, 0.4176], ["C", 0.1667, 0.8333, 0.4176], ["C", 0.0, 0.0, 0.4176], ["C", 0.1667, 0.3333, 0.4176], ["C", 0.3333, 0.6667, 0.4176], ["C", 0.3333, 0.1667, 0.4176], ["C", 0.5, 0.5, 0.4176], ["C", 0.6667, 0.8333, 0.4176], ["C", 0.5, 1.0, 0.4176], ["C", 0.6667, 0.3333, 0.4176], ["C", 0.8333, 0.6667, 0.4176], ["C", 0.8333, 0.1667, 0.4176], ["Si", 1.0, 0.5, 0.3765], ["Si", 0.1667, 0.8333, 0.3765], ["Si", 0.0, 0.0, 0.3765], ["Si", 0.1667, 0.3333, 0.3765], ["Si", 0.3333, 0.6667, 0.3765], ["Si", 0.3333, 0.1667, 0.3765], ["Si", 0.5, 0.5, 0.3765], ["Si", 0.6667, 0.8333, 0.3765], ["Si", 0.5, 1.0, 0.3765], ["Si", 0.6667, 0.3333, 0.3765], ["Si", 0.8333, 0.6667, 0.3765], ["Si", 0.8333, 0.1667, 0.3765], ["C", 0.1667, 0.6667, 0.3628], ["C", 0.3333, 0.0, 0.3628], ["C", 0.1667, 0.1667, 0.3628], ["C", 0.3333, 0.5, 0.3628], ["C", 0.5, 0.8333, 0.3628], ["C", 0.5, 0.3333, 0.3628], ["C", 0.6667, 0.6667, 0.3628], ["C", 0.8333, 0.0, 0.3628], ["C", 0.6667, 0.1667, 0.3628], ["C", 0.8333, 0.5, 0.3628], ["C", 0.0, 0.8333, 0.3628], ["C", 0.0, 0.3333, 0.3628], ["H", 0.1667, 0.6667, 0.3396], ["H", 0.3333, 0.0, 0.3396], ["H", 0.1667, 0.1667, 0.3396], ["H", 0.3333, 0.5, 0.3396], ["H", 0.5, 0.8333, 0.3396], ["H", 0.5, 0.3333, 0.3396], ["H", 0.6667, 0.6667, 0.3396], ["H", 0.8333, 0.0, 0.3396], ["H", 0.6667, 0.1667, 0.3396], ["H", 0.8333, 0.5, 0.3396], ["H", 0.0, 0.8333, 0.3396], ["H", 0.0, 0.3333, 0.3396], ["Si", 0.0015, 0.5072, 0.997], ["Si", 0.1659, 0.834, 0.0037], ["Si", 1.0, 0.0017, 0.9998], ["Si", 0.1699, 0.3347, 0.9971], ["Si", 0.3335, 0.6678, 0.9996], ["Si", 0.3324, 0.163, 0.9992], ["Si", 0.4995, 0.4979, 0.0012], ["Si", 0.6669, 0.8414, 0.002], ["Si", 0.4968, 0.9995, 0.0024], ["Si", 0.6662, 0.3311, 0.0001], ["Si", 0.8299, 0.6697, 0.9984], ["Si", 0.8365, 0.1731, 0.9986], ["C", 0.1668, 0.6669, 0.0136], ["C", 0.3323, 0.0012, 0.0155], ["C", 0.1686, 0.1681, 0.0127], ["C", 0.3335, 0.5008, 0.0131], ["C", 0.4976, 0.8337, 0.0145], ["C", 0.4992, 0.3306, 0.0134], ["C", 0.6648, 0.6698, 0.0131], ["C", 0.8355, 0.0056, 0.0139], ["C", 0.6671, 0.1658, 0.0134], ["C", 0.8322, 0.502, 0.0123], ["C", 0.9975, 0.8333, 0.0135], ["C", 0.0034, 0.3391, 0.0118], ["Si", 0.1663, 0.6656, 0.0548], ["Si", 0.3332, 0.0008, 0.0558], ["Si", 0.1672, 0.1674, 0.0541], ["Si", 0.3327, 0.4997, 0.0543], ["Si", 0.4992, 0.833, 0.0553], ["Si", 0.4995, 0.3324, 0.0547], ["Si", 0.6664, 0.6672, 0.0546], ["Si", 0.8343, 0.0018, 0.0548], ["Si", 0.6674, 0.1668, 0.0547], ["Si", 0.8335, 0.5004, 0.0539], ["Si", 0.999, 0.8331, 0.0548], ["Si", 0.001, 0.3346, 0.0536], ["C", 0.1667, 0.5, 0.0682], ["C", 0.3333, 0.8333, 0.0682], ["C", 0.1667, 1.0, 0.0682], ["C", 0.3333, 0.3333, 0.0682], ["C", 0.5, 0.6667, 0.0682], ["C", 0.5, 0.1667, 0.0682], ["C", 0.6667, 0.5, 0.0682], ["C", 0.8333, 0.8333, 0.0682], ["C", 0.6667, 1.0, 0.0682], ["C", 0.8333, 0.3333, 0.0682], ["C", 0.0, 0.6667, 0.0682], ["C", 0.0, 0.1667, 0.0682], ["Si", 0.1667, 0.5, 0.1094], ["Si", 0.3333, 0.8333, 0.1094], ["Si", 0.1667, 1.0, 0.1094], ["Si", 0.3333, 0.3333, 0.1094], ["Si", 0.5, 0.6667, 0.1094], ["Si", 0.5, 0.1667, 0.1094], ["Si", 0.6667, 0.5, 0.1094], ["Si", 0.8333, 0.8333, 0.1094], ["Si", 0.6667, 1.0, 0.1094], ["Si", 0.8333, 0.3333, 0.1094], ["Si", 0.0, 0.6667, 0.1094], ["Si", 0.0, 0.1667, 0.1094], ["C", 0.1667, 0.6667, 0.1231], ["C", 0.3333, 0.0, 0.1231], ["C", 0.1667, 0.1667, 0.1231], ["C", 0.3333, 0.5, 0.1231], ["C", 0.5, 0.8333, 0.1231], ["C", 0.5, 0.3333, 0.1231], ["C", 0.6667, 0.6667, 0.1231], ["C", 0.8333, 0.0, 0.1231], ["C", 0.6667, 0.1667, 0.1231], ["C", 0.8333, 0.5, 0.1231], ["C", 0.0, 0.8333, 0.1231], ["C", 0.0, 0.3333, 0.1231], ["Si", 0.1667, 0.6667, 0.1641], ["Si", 0.3333, 0.0, 0.1641], ["Si", 0.1667, 0.1667, 0.1641], ["Si", 0.3333, 0.5, 0.1641], ["Si", 0.5, 0.8333, 0.1641], ["Si", 0.5, 0.3333, 0.1641], ["Si", 0.6667, 0.6667, 0.1641], ["Si", 0.8333, 0.0, 0.1641], ["Si", 0.6667, 0.1667, 0.1641], ["Si", 0.8333, 0.5, 0.1641], ["Si", 0.0, 0.8333, 0.1641], ["Si", 0.0, 0.3333, 0.1641], ["C", 1.0, 0.5, 0.1776], ["C", 0.1667, 0.8333, 0.1776], ["C", 0.0, 0.0, 0.1776], ["C", 0.1667, 0.3333, 0.1776], ["C", 0.3333, 0.6667, 0.1776], ["C", 0.3333, 0.1667, 0.1776], ["C", 0.5, 0.5, 0.1776], ["C", 0.6667, 0.8333, 0.1776], ["C", 0.5, 1.0, 0.1776], ["C", 0.6667, 0.3333, 0.1776], ["C", 0.8333, 0.6667, 0.1776], ["C", 0.8333, 0.1667, 0.1776], ["Si", 1.0, 0.5, 0.2188], ["Si", 0.1667, 0.8333, 0.2188], ["Si", 0.0, 0.0, 0.2188], ["Si", 0.1667, 0.3333, 0.2188], ["Si", 0.3333, 0.6667, 0.2188], ["Si", 0.3333, 0.1667, 0.2188], ["Si", 0.5, 0.5, 0.2188], ["Si", 0.6667, 0.8333, 0.2188], ["Si", 0.5, 1.0, 0.2188], ["Si", 0.6667, 0.3333, 0.2188], ["Si", 0.8333, 0.6667, 0.2188], ["Si", 0.8333, 0.1667, 0.2188], ["C", 0.1667, 0.6667, 0.2325], ["C", 0.3333, 0.0, 0.2325], ["C", 0.1667, 0.1667, 0.2325], ["C", 0.3333, 0.5, 0.2325], ["C", 0.5, 0.8333, 0.2325], ["C", 0.5, 0.3333, 0.2325], ["C", 0.6667, 0.6667, 0.2325], ["C", 0.8333, 0.0, 0.2325], ["C", 0.6667, 0.1667, 0.2325], ["C", 0.8333, 0.5, 0.2325], ["C", 0.0, 0.8333, 0.2325], ["C", 0.0, 0.3333, 0.2325], ["H", 0.1667, 0.6667, 0.2557], ["H", 0.3333, 0.0, 0.2557], ["H", 0.1667, 0.1667, 0.2557], ["H", 0.3333, 0.5, 0.2557], ["H", 0.5, 0.8333, 0.2557], ["H", 0.5, 0.3333, 0.2557], ["H", 0.6667, 0.6667, 0.2557], ["H", 0.8333, 0.0, 0.2557], ["H", 0.6667, 0.1667, 0.2557], ["H", 0.8333, 0.5, 0.2557], ["H", 0.0, 0.8333, 0.2557], ["H", 0.0, 0.3333, 0.2557], ["O", 0.6039, 0.7034, 0.9289], ["O", 0.3393, 0.0644, 0.6733], ["O", 0.0024, 0.1267, 0.8125], ["P", 0.456, 0.6284, 0.7327], ["Hf", 0.7934, 0.6759, 0.9205], ["P", 0.3315, 0.9839, 0.9522], ["N", 0.6147, 0.9487, 0.7772], ["N", 0.7445, 0.2738, 0.7536], ["Hf", 0.5832, 0.0624, 0.7443], ["O", 0.0165, 0.5591, 0.6339], ["N", 0.7891, 0.8046, 0.8249], ["N", 0.617, 0.8588, 0.8515], ["Hf", 0.0499, 0.1154, 0.7719], ["Hf", 0.0816, 0.1707, 0.8576], ["N", 0.7928, 0.2173, 0.8072], ["O", 0.3364, 0.6686, 0.9639], ["O", 0.5092, 0.9988, 0.6323], ["P", 0.8803, 0.5806, 0.7891], ["O", 0.9937, 0.5222, 0.8962], ["N", 0.3423, 0.1364, 0.9604], ["O", 0.3037, 0.9146, 0.9226], ["O", 0.0554, 0.9427, 0.8444], ["O", 0.4342, 0.9122, 0.7108], ["N", 0.4214, 0.4244, 0.9082], ["Hf", 0.8157, 0.8231, 0.6555], ["O", 0.7679, 0.5056, 0.6973], ["O", 0.2197, 0.5564, 0.9101], ["Hf", 0.023, 0.1548, 0.935], ["Hf", 0.5004, 0.0279, 0.6746], ["Hf", 0.641, 0.4721, 0.6611], ["O", 0.6602, 0.3413, 0.632], ["O", 0.9814, 0.9796, 0.6305], ["O", 0.2085, 0.7061, 0.6723], ["O", 0.4969, 0.493, 0.6286], ["N", 0.0014, 0.5291, 0.9596], ["O", 0.8422, 0.1918, 0.9628], ["Hf", 0.5033, 0.3309, 0.9354], ["P", 0.0924, 0.7035, 0.6526], ["Hf", 0.0214, 0.237, 0.6609], ["N", 0.1609, 0.8464, 0.7305], ["O", 0.5536, 0.9047, 0.9189], ["O", 0.9949, 0.005, 0.9649], ["P", 0.5785, 0.2073, 0.8798], ["O", 0.162, 0.15, 0.6742], ["Hf", 0.1269, 0.6884, 0.9293], ["N", 0.9763, 0.2983, 0.9144], ["O", 0.802, 0.9615, 0.9191], ["N", 0.4256, 0.3416, 0.6761], ["O", 0.8171, 0.6827, 0.9638], ["O", 0.6255, 0.6476, 0.6717], ["N", 0.9784, 0.7127, 0.8117], ["O", 0.8415, 0.9339, 0.771], ["O", 0.4282, 0.6704, 0.7005], ["P", 0.8609, 0.9907, 0.7095], ["O", 0.6803, 0.8418, 0.6297], ["O", 0.6099, 0.3363, 0.8605], ["O", 0.1776, 0.3028, 0.7557], ["P", 0.7941, 0.3353, 0.7873], ["O", 0.5414, 0.0695, 0.8631], ["O", 0.1006, 0.13, 0.8985], ["O", 0.4939, 0.4779, 0.9654], ["O", 0.8631, 0.8448, 0.7051], ["O", 0.2874, 0.2712, 0.8459], ["P", 0.9422, 0.8179, 0.8275], ["O", 0.6373, 0.1846, 0.6992], ["Hf", 0.2452, 0.7125, 0.7169], ["O", 0.8057, 0.6562, 0.6303], ["P", 0.6529, 0.8626, 0.9343], ["Hf", 0.391, 0.542, 0.6618], ["O", 0.3182, 0.1763, 0.6295], ["O", 0.4307, 0.4747, 0.7294], ["O", 0.4672, 0.9862, 0.9664], ["O", 0.0222, 0.5678, 0.7191], ["P", 0.0735, 0.4316, 0.8944], ["P", 0.6879, 0.882, 0.7572], ["O", 0.9307, 0.3053, 0.6881], ["O", 0.1155, 0.3876, 0.8663], ["O", 0.8566, 0.0263, 0.677], ["O", 0.2085, 0.4085, 0.6858], ["Hf", 0.841, 0.3576, 0.9356], ["O", 0.1526, 0.0045, 0.772], ["N", 0.7317, 0.4417, 0.7981], ["O", 0.5438, 0.5883, 0.8447], ["O", 0.7148, 0.4641, 0.9196], ["O", 0.1893, 0.85, 0.9673], ["O", 0.3279, 0.637, 0.7475], ["O", 0.9619, 0.4907, 0.7818], ["O", 0.666, 0.8837, 0.9672], ["Hf", 0.7727, 0.0281, 0.8159], ["O", 0.8691, 0.1899, 0.6306], ["O", 0.354, 0.6537, 0.6313], ["N", 0.1843, 0.333, 0.9597], ["O", 0.9924, 0.7353, 0.6714], ["O", 0.1675, 0.8298, 0.6304], ["Hf", 0.6818, 0.0121, 0.8822], ["O", 0.6608, 0.3165, 0.9644], ["P", 0.3138, 0.1876, 0.6629], ["Hf", 0.9435, 0.7064, 0.7197], ["Hf", 0.2514, 0.2954, 0.7168], ["O", 0.391, 0.0253, 0.7605], ["O", 0.999, 0.7543, 0.9154], ["Hf", 0.4599, 0.4013, 0.8659], ["O", 0.0046, 0.101, 0.7237], ["O", 0.1795, 0.3533, 0.6305], ["O", 0.8749, 0.6563, 0.7601], ["O", 0.4587, 0.191, 0.9008], ["O", 0.8618, 0.1046, 0.8588], ["O", 0.7458, 0.7237, 0.8788], ["O", 0.7078, 0.2244, 0.8988], ["Hf", 0.8291, 0.3664, 0.7135], ["Hf", 0.3466, 0.5103, 0.9388], ["N", 0.7249, 0.9767, 0.726], ["P", 0.6698, 0.7433, 0.8515], ["P", 0.2486, 0.9992, 0.747], ["N", 0.6053, 0.717, 0.7484], ["O", 0.2873, 0.1305, 0.7273]]}, "structure_after_r2scan": {"lattice_angstrom": [[9.228, 5.328, 0.0], [-9.228, 5.328, 0.0], [0.0, 0.0, 46.036]], "sites_fractional": [["Si", 0.0056, 0.5096, 0.5962], ["Si", 0.1695, 0.8333, 0.5942], ["Si", 0.9982, 0.9973, 0.5954], ["Si", 0.172, 0.338, 0.5951], ["Si", 0.342, 0.6649, 0.5963], ["Si", 0.3327, 0.1679, 0.5941], ["Si", 0.5017, 0.4988, 0.5935], ["Si", 0.67, 0.836, 0.5947], ["Si", 0.5051, 0.9998, 0.5969], ["Si", 0.6674, 0.3319, 0.5963], ["Si", 0.8293, 0.6634, 0.5943], ["Si", 0.8411, 0.1709, 0.5961], ["C", 0.1735, 0.6687, 0.5823], ["C", 0.3364, 0.0012, 0.5827], ["C", 0.1653, 0.1665, 0.5819], ["C", 0.3363, 0.4998, 0.5806], ["C", 0.5023, 0.8342, 0.5821], ["C", 0.5017, 0.3314, 0.5812], ["C", 0.6671, 0.6675, 0.5806], ["C", 0.836, 0.0027, 0.5812], ["C", 0.6704, 0.1672, 0.583], ["C", 0.835, 0.4994, 0.5824], ["C", 0.0007, 0.8311, 0.5819], ["C", 0.0051, 0.3412, 0.5826], ["Si", 0.168, 0.6664, 0.5408], ["Si", 0.3342, 0.0001, 0.5409], ["Si", 0.1659, 0.1666, 0.5407], ["Si", 0.3337, 0.5, 0.5403], ["Si", 0.5003, 0.8334, 0.541], ["Si", 0.5003, 0.3327, 0.5404], ["Si", 0.6666, 0.667, 0.5402], ["Si", 0.8336, 0.0006, 0.5407], ["Si", 0.6673, 0.1665, 0.5414], ["Si", 0.8336, 0.4993, 0.5409], ["Si", 0.9997, 0.8328, 0.5406], ["Si", 0.0008, 0.3353, 0.5411], ["C", 0.1667, 0.5, 0.527], ["C", 0.3333, 0.8333, 0.527], ["C", 0.1667, 1.0, 0.527], ["C", 0.3333, 0.3333, 0.527], ["C", 0.5, 0.6667, 0.527], ["C", 0.5, 0.1667, 0.527], ["C", 0.6667, 0.5, 0.527], ["C", 0.8333, 0.8333, 0.527], ["C", 0.6667, 1.0, 0.527], ["C", 0.8333, 0.3333, 0.527], ["C", 0.0, 0.6667, 0.527], ["C", 0.0, 0.1667, 0.527], ["Si", 0.1667, 0.5, 0.4859], ["Si", 0.3333, 0.8333, 0.4859], ["Si", 0.1667, 1.0, 0.4859], ["Si", 0.3333, 0.3333, 0.4859], ["Si", 0.5, 0.6667, 0.4859], ["Si", 0.5, 0.1667, 0.4859], ["Si", 0.6667, 0.5, 0.4859], ["Si", 0.8333, 0.8333, 0.4859], ["Si", 0.6667, 1.0, 0.4859], ["Si", 0.8333, 0.3333, 0.4859], ["Si", 0.0, 0.6667, 0.4859], ["Si", 0.0, 0.1667, 0.4859], ["C", 0.1667, 0.6667, 0.4722], ["C", 0.3333, 0.0, 0.4722], ["C", 0.1667, 0.1667, 0.4722], ["C", 0.3333, 0.5, 0.4722], ["C", 0.5, 0.8333, 0.4722], ["C", 0.5, 0.3333, 0.4722], ["C", 0.6667, 0.6667, 0.4722], ["C", 0.8333, 0.0, 0.4722], ["C", 0.6667, 0.1667, 0.4722], ["C", 0.8333, 0.5, 0.4722], ["C", 0.0, 0.8333, 0.4722], ["C", 0.0, 0.3333, 0.4722], ["Si", 0.1667, 0.6667, 0.4312], ["Si", 0.3333, 0.0, 0.4312], ["Si", 0.1667, 0.1667, 0.4312], ["Si", 0.3333, 0.5, 0.4312], ["Si", 0.5, 0.8333, 0.4312], ["Si", 0.5, 0.3333, 0.4312], ["Si", 0.6667, 0.6667, 0.4312], ["Si", 0.8333, 0.0, 0.4312], ["Si", 0.6667, 0.1667, 0.4312], ["Si", 0.8333, 0.5, 0.4312], ["Si", 0.0, 0.8333, 0.4312], ["Si", 0.0, 0.3333, 0.4312], ["C", 1.0, 0.5, 0.4176], ["C", 0.1667, 0.8333, 0.4176], ["C", 0.0, 0.0, 0.4176], ["C", 0.1667, 0.3333, 0.4176], ["C", 0.3333, 0.6667, 0.4176], ["C", 0.3333, 0.1667, 0.4176], ["C", 0.5, 0.5, 0.4176], ["C", 0.6667, 0.8333, 0.4176], ["C", 0.5, 1.0, 0.4176], ["C", 0.6667, 0.3333, 0.4176], ["C", 0.8333, 0.6667, 0.4176], ["C", 0.8333, 0.1667, 0.4176], ["Si", 1.0, 0.5, 0.3765], ["Si", 0.1667, 0.8333, 0.3765], ["Si", 0.0, 0.0, 0.3765], ["Si", 0.1667, 0.3333, 0.3765], ["Si", 0.3333, 0.6667, 0.3765], ["Si", 0.3333, 0.1667, 0.3765], ["Si", 0.5, 0.5, 0.3765], ["Si", 0.6667, 0.8333, 0.3765], ["Si", 0.5, 1.0, 0.3765], ["Si", 0.6667, 0.3333, 0.3765], ["Si", 0.8333, 0.6667, 0.3765], ["Si", 0.8333, 0.1667, 0.3765], ["C", 0.1667, 0.6667, 0.3628], ["C", 0.3333, 0.0, 0.3628], ["C", 0.1667, 0.1667, 0.3628], ["C", 0.3333, 0.5, 0.3628], ["C", 0.5, 0.8333, 0.3628], ["C", 0.5, 0.3333, 0.3628], ["C", 0.6667, 0.6667, 0.3628], ["C", 0.8333, 0.0, 0.3628], ["C", 0.6667, 0.1667, 0.3628], ["C", 0.8333, 0.5, 0.3628], ["C", 0.0, 0.8333, 0.3628], ["C", 0.0, 0.3333, 0.3628], ["H", 0.1667, 0.6667, 0.3396], ["H", 0.3333, 0.0, 0.3396], ["H", 0.1667, 0.1667, 0.3396], ["H", 0.3333, 0.5, 0.3396], ["H", 0.5, 0.8333, 0.3396], ["H", 0.5, 0.3333, 0.3396], ["H", 0.6667, 0.6667, 0.3396], ["H", 0.8333, 0.0, 0.3396], ["H", 0.6667, 0.1667, 0.3396], ["H", 0.8333, 0.5, 0.3396], ["H", 0.0, 0.8333, 0.3396], ["H", 0.0, 0.3333, 0.3396], ["Si", 0.9986, 0.5048, 0.9969], ["Si", 0.1633, 0.8313, 0.0037], ["Si", 0.9967, 0.9985, 0.9999], ["Si", 0.1657, 0.3308, 0.9972], ["Si", 0.3314, 0.6655, 0.9997], ["Si", 0.3297, 0.1599, 0.9992], ["Si", 0.4961, 0.4946, 0.0009], ["Si", 0.6644, 0.8384, 0.0023], ["Si", 0.4943, 0.9966, 0.0023], ["Si", 0.6637, 0.3291, 0.0001], ["Si", 0.827, 0.6668, 0.9982], ["Si", 0.8331, 0.1699, 0.9987], ["C", 0.1647, 0.6649, 0.0136], ["C", 0.33, 0.9984, 0.0155], ["C", 0.1659, 0.1651, 0.0127], ["C", 0.3308, 0.498, 0.0131], ["C", 0.4956, 0.8316, 0.0146], ["C", 0.497, 0.3284, 0.0134], ["C", 0.662, 0.667, 0.0129], ["C", 0.833, 0.003, 0.014], ["C", 0.6642, 0.1636, 0.0134], ["C", 0.8299, 0.4998, 0.0123], ["C", 0.9952, 0.8306, 0.0135], ["C", 0.0004, 0.3364, 0.0118], ["Si", 0.1659, 0.6651, 0.0547], ["Si", 0.3328, 0.0004, 0.0557], ["Si", 0.1669, 0.1668, 0.054], ["Si", 0.3323, 0.4992, 0.0543], ["Si", 0.4988, 0.8326, 0.0552], ["Si", 0.499, 0.3319, 0.0546], ["Si", 0.6658, 0.6666, 0.0545], ["Si", 0.8339, 0.0015, 0.0547], ["Si", 0.6668, 0.1661, 0.0546], ["Si", 0.833, 0.5, 0.0538], ["Si", 0.9985, 0.8325, 0.0547], ["Si", 0.0004, 0.3342, 0.0535], ["C", 0.1667, 0.5, 0.0682], ["C", 0.3333, 0.8333, 0.0682], ["C", 0.1667, 1.0, 0.0682], ["C", 0.3333, 0.3333, 0.0682], ["C", 0.5, 0.6667, 0.0682], ["C", 0.5, 0.1667, 0.0682], ["C", 0.6667, 0.5, 0.0682], ["C", 0.8333, 0.8333, 0.0682], ["C", 0.6667, 1.0, 0.0682], ["C", 0.8333, 0.3333, 0.0682], ["C", 0.0, 0.6667, 0.0682], ["C", 0.0, 0.1667, 0.0682], ["Si", 0.1667, 0.5, 0.1094], ["Si", 0.3333, 0.8333, 0.1094], ["Si", 0.1667, 1.0, 0.1094], ["Si", 0.3333, 0.3333, 0.1094], ["Si", 0.5, 0.6667, 0.1094], ["Si", 0.5, 0.1667, 0.1094], ["Si", 0.6667, 0.5, 0.1094], ["Si", 0.8333, 0.8333, 0.1094], ["Si", 0.6667, 1.0, 0.1094], ["Si", 0.8333, 0.3333, 0.1094], ["Si", 0.0, 0.6667, 0.1094], ["Si", 0.0, 0.1667, 0.1094], ["C", 0.1667, 0.6667, 0.1231], ["C", 0.3333, 0.0, 0.1231], ["C", 0.1667, 0.1667, 0.1231], ["C", 0.3333, 0.5, 0.1231], ["C", 0.5, 0.8333, 0.1231], ["C", 0.5, 0.3333, 0.1231], ["C", 0.6667, 0.6667, 0.1231], ["C", 0.8333, 0.0, 0.1231], ["C", 0.6667, 0.1667, 0.1231], ["C", 0.8333, 0.5, 0.1231], ["C", 0.0, 0.8333, 0.1231], ["C", 0.0, 0.3333, 0.1231], ["Si", 0.1667, 0.6667, 0.1641], ["Si", 0.3333, 0.0, 0.1641], ["Si", 0.1667, 0.1667, 0.1641], ["Si", 0.3333, 0.5, 0.1641], ["Si", 0.5, 0.8333, 0.1641], ["Si", 0.5, 0.3333, 0.1641], ["Si", 0.6667, 0.6667, 0.1641], ["Si", 0.8333, 0.0, 0.1641], ["Si", 0.6667, 0.1667, 0.1641], ["Si", 0.8333, 0.5, 0.1641], ["Si", 0.0, 0.8333, 0.1641], ["Si", 0.0, 0.3333, 0.1641], ["C", 1.0, 0.5, 0.1776], ["C", 0.1667, 0.8333, 0.1776], ["C", 0.0, 0.0, 0.1776], ["C", 0.1667, 0.3333, 0.1776], ["C", 0.3333, 0.6667, 0.1776], ["C", 0.3333, 0.1667, 0.1776], ["C", 0.5, 0.5, 0.1776], ["C", 0.6667, 0.8333, 0.1776], ["C", 0.5, 1.0, 0.1776], ["C", 0.6667, 0.3333, 0.1776], ["C", 0.8333, 0.6667, 0.1776], ["C", 0.8333, 0.1667, 0.1776], ["Si", 1.0, 0.5, 0.2188], ["Si", 0.1667, 0.8333, 0.2188], ["Si", 0.0, 0.0, 0.2188], ["Si", 0.1667, 0.3333, 0.2188], ["Si", 0.3333, 0.6667, 0.2188], ["Si", 0.3333, 0.1667, 0.2188], ["Si", 0.5, 0.5, 0.2188], ["Si", 0.6667, 0.8333, 0.2188], ["Si", 0.5, 1.0, 0.2188], ["Si", 0.6667, 0.3333, 0.2188], ["Si", 0.8333, 0.6667, 0.2188], ["Si", 0.8333, 0.1667, 0.2188], ["C", 0.1667, 0.6667, 0.2325], ["C", 0.3333, 0.0, 0.2325], ["C", 0.1667, 0.1667, 0.2325], ["C", 0.3333, 0.5, 0.2325], ["C", 0.5, 0.8333, 0.2325], ["C", 0.5, 0.3333, 0.2325], ["C", 0.6667, 0.6667, 0.2325], ["C", 0.8333, 0.0, 0.2325], ["C", 0.6667, 0.1667, 0.2325], ["C", 0.8333, 0.5, 0.2325], ["C", 0.0, 0.8333, 0.2325], ["C", 0.0, 0.3333, 0.2325], ["H", 0.1667, 0.6667, 0.2557], ["H", 0.3333, 0.0, 0.2557], ["H", 0.1667, 0.1667, 0.2557], ["H", 0.3333, 0.5, 0.2557], ["H", 0.5, 0.8333, 0.2557], ["H", 0.5, 0.3333, 0.2557], ["H", 0.6667, 0.6667, 0.2557], ["H", 0.8333, 0.0, 0.2557], ["H", 0.6667, 0.1667, 0.2557], ["H", 0.8333, 0.5, 0.2557], ["H", 0.0, 0.8333, 0.2557], ["H", 0.0, 0.3333, 0.2557], ["O", 0.5971, 0.6936, 0.93], ["O", 0.3486, 0.0602, 0.6737], ["O", 0.9731, 0.109, 0.8108], ["P", 0.4544, 0.6118, 0.7326], ["Hf", 0.7879, 0.6707, 0.9201], ["P", 0.3267, 0.9795, 0.9522], ["N", 0.6346, 0.9341, 0.7771], ["N", 0.7482, 0.2606, 0.7539], ["Hf", 0.5911, 0.0475, 0.7447], ["O", 0.0194, 0.5519, 0.6337], ["N", 0.7658, 0.7923, 0.8249], ["N", 0.5993, 0.8486, 0.8535], ["Hf", 0.0454, 0.0932, 0.7723], ["Hf", 0.0642, 0.1551, 0.8576], ["N", 0.7484, 0.1984, 0.8099], ["O", 0.3338, 0.6648, 0.964], ["O", 0.5105, 0.9963, 0.6323], ["P", 0.8645, 0.5644, 0.7896], ["O", 0.9836, 0.514, 0.8966], ["N", 0.3383, 0.1321, 0.9605], ["O", 0.2995, 0.9122, 0.9225], ["O", 0.0321, 0.9313, 0.8439], ["O", 0.4387, 0.8995, 0.7107], ["N", 0.4102, 0.4167, 0.9084], ["Hf", 0.8158, 0.8152, 0.6551], ["O", 0.7692, 0.4929, 0.6975], ["O", 0.2105, 0.5474, 0.9096], ["Hf", 0.0142, 0.1484, 0.9354], ["Hf", 0.5049, 0.0168, 0.675], ["Hf", 0.6422, 0.4648, 0.6616], ["O", 0.6632, 0.3389, 0.6318], ["O", 0.9827, 0.9797, 0.6307], ["O", 0.2113, 0.6966, 0.6722], ["O", 0.4991, 0.4887, 0.6287], ["N", 0.9977, 0.5264, 0.9593], ["O", 0.8382, 0.1874, 0.9629], ["Hf", 0.497, 0.3266, 0.9352], ["P", 0.0954, 0.695, 0.6525], ["Hf", 0.0223, 0.2254, 0.6606], ["N", 0.1647, 0.8349, 0.7309], ["O", 0.5422, 0.891, 0.92], ["O", 0.9896, 0.9997, 0.9651], ["P", 0.5683, 0.2008, 0.8792], ["O", 0.1648, 0.1378, 0.6743], ["Hf", 0.122, 0.6837, 0.9286], ["N", 0.9669, 0.291, 0.9146], ["O", 0.792, 0.9519, 0.9194], ["N", 0.4276, 0.3346, 0.6759], ["O", 0.8126, 0.676, 0.9635], ["O", 0.629, 0.6408, 0.6719], ["N", 0.9522, 0.6949, 0.8128], ["O", 0.8536, 0.8971, 0.766], ["O", 0.4258, 0.6527, 0.7004], ["P", 0.8655, 0.9789, 0.7092], ["O", 0.6812, 0.8377, 0.63], ["O", 0.6015, 0.3281, 0.8594], ["O", 0.1732, 0.2818, 0.7568], ["P", 0.7729, 0.3196, 0.788], ["O", 0.5281, 0.0595, 0.8638], ["O", 0.086, 0.1196, 0.8983], ["O", 0.4841, 0.4694, 0.9652], ["O", 0.8719, 0.8359, 0.7043], ["O", 0.271, 0.2575, 0.8464], ["P", 0.9178, 0.8033, 0.8276], ["O", 0.6418, 0.1697, 0.7003], ["Hf", 0.2478, 0.7002, 0.7169], ["O", 0.81, 0.6538, 0.6299], ["P", 0.6446, 0.8522, 0.9349], ["Hf", 0.386, 0.5288, 0.6613], ["O", 0.3188, 0.1668, 0.6297], ["O", 0.4226, 0.4561, 0.7301], ["O", 0.4622, 0.9816, 0.9663], ["O", 0.0259, 0.5562, 0.7193], ["P", 0.0629, 0.4227, 0.8941], ["P", 0.6989, 0.8602, 0.7562], ["O", 0.9323, 0.2916, 0.6886], ["O", 0.1001, 0.3771, 0.8658], ["O", 0.8588, 0.0174, 0.6771], ["O", 0.2068, 0.3935, 0.6862], ["Hf", 0.8352, 0.3553, 0.9355], ["O", 0.1622, 0.9955, 0.7732], ["N", 0.7082, 0.4279, 0.7953], ["O", 0.5236, 0.5769, 0.8461], ["O", 0.7077, 0.46, 0.9192], ["O", 0.1849, 0.8455, 0.9672], ["O", 0.3313, 0.6276, 0.7479], ["O", 0.9448, 0.4705, 0.7865], ["O", 0.6616, 0.8786, 0.9675], ["Hf", 0.7502, 0.0195, 0.8177], ["O", 0.8703, 0.1865, 0.6308], ["O", 0.3557, 0.6489, 0.6313], ["N", 0.1765, 0.3271, 0.9598], ["O", 0.9939, 0.7224, 0.6716], ["O", 0.1682, 0.8232, 0.6307], ["Hf", 0.6681, 0.0032, 0.8837], ["O", 0.6572, 0.3145, 0.9644], ["P", 0.3178, 0.1793, 0.6631], ["Hf", 0.9469, 0.6954, 0.7198], ["Hf", 0.2464, 0.277, 0.7175], ["O", 0.3982, 0.0105, 0.7605], ["O", 0.9933, 0.7487, 0.9151], ["Hf", 0.4452, 0.3865, 0.8662], ["O", 0.008, 0.0914, 0.7235], ["O", 0.1832, 0.3491, 0.6308], ["O", 0.8785, 0.6411, 0.7599], ["O", 0.4477, 0.1905, 0.8995], ["O", 0.8484, 0.095, 0.8605], ["O", 0.7324, 0.7137, 0.8787], ["O", 0.6939, 0.2168, 0.8994], ["Hf", 0.832, 0.3554, 0.7136], ["Hf", 0.3365, 0.5039, 0.9388], ["N", 0.7278, 0.959, 0.7258], ["P", 0.6506, 0.7318, 0.8521], ["P", 0.2548, 0.9876, 0.7477], ["N", 0.6063, 0.6964, 0.7473], ["O", 0.2929, 0.1193, 0.7281]]}, "definitions": "The barrier for holes is the channel's valence edge less the insulator's, and that for electrons is the insulator's conduction edge less the channel's. By our own rule, the glass's valence edge passes over one filled level for every 20 anions, which in oxides usually puts it 0.2 to 0.7 eV under the highest, and with nitrogen can put it further. Its conduction edge passes over up to as many empty levels that are spread over fewer than ten atoms.", "run_times": ["r²SCAN and HSE06 on the channel's crystal (8 atoms): 8 s on 16 vCPUs (Intel Xeon).", "melt, quench and vibrations of the glass with PET-MAD, 6 runs (105 atoms): 965 to 1,811 s each on 4 vCPUs (AMD EPYC, Intel Xeon).", "r²SCAN relaxation of the glass in the DFT code, 6 runs (105 atoms): 130 to 598 s each on 16 vCPUs (AMD EPYC, Intel Xeon).", "levels of the glass in the DFT code, once with HSE06 and twice with dielectric-dependent PBE0, 6 runs (105 atoms): 402 to 1,200 s each on 16 vCPUs (AMD EPYC, Intel Xeon).", "melt and quench of the insulator on the channel with PET-MAD, 10 runs (284 atoms): 793 to 1,548 s each on 16 vCPUs (AMD EPYC, Intel Xeon).", "r²SCAN relaxation of the stack in the DFT code, 10 runs (380 atoms): 249 to 449 s each on 16 vCPUs (AMD EPYC, Intel Xeon)."]}